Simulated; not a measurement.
{"formula": "C8H5NO6", "space_group": "C2/c", "property": "band gap", "method": {"name": "HSE06, without phonons or spin–orbit coupling, but for the values that name the coupling", "program": "dft", "known_error": "In our tests on crystals of molecules or rare-gas atoms, HSE06's gap was 2 to 4.6 eV narrower than our G₀W₀'s and 3.8 narrower than one measured band gap, though 0.3 above one edge of absorption."}, "notes": ["Coordinates of k are in the reciprocal axes of the conventional cell."], "values": {"band_gap_eV": 4.5, "gap_type": "direct", "valence_top_at": "zone-boundary point k = (0, 1, 0)", "conduction_bottom_at": "zone-boundary point k = (0, 1, 0)", "least_direct_gap_eV": 4.5, "band_gap_with_spin_orbit_eV": 4.5}, "structure": {"cell": {"a": 5.389, "b": 14.28, "c": 10.939, "beta": 100.2}, "sites": [["C", "4e", 0, 0.0669, 0.25], ["C", "4e", 0, 0.2604, 0.25], ["C", "8f", 0.1475, 0.2119, 0.1797], ["C", "8f", 0.148, 0.1141, 0.1776], ["C", "8f", 0.1976, 0.437, 0.9004], ["H", "4e", 0, 0.3361, 0.25], ["H", "8f", 0.0606, 0.4228, 0.5022], ["H", "8f", 0.2638, 0.2496, 0.1253], ["O", "8f", 0.0349, 0.3841, 0.9437], ["O", "8f", 0.1703, 0.075, 0.8196], ["O", "8f", 0.2231, 0.4784, 0.4205], ["N", "4e", 0, 0.9636, 0.25]], "relaxed_in": "r²SCAN+rVV10", "starting_structure": "a measured one from the Crystallography Open Database"}, "ground_state": {"method": "r²SCAN+rVV10", "program": "dft", "energy_above_hull_meV_per_atom": 345, "band_gap_eV": 3.55, "magnetic_order": "none"}, "notes_on_the_results": {"notes": ["Spin–orbit coupling doesn't change the gap in r²SCAN on this structure, and so is taken not to change HSE06's."]}, "run_times": {"this_property": ["HSE06 single point with band energies (40 atoms, 20 k-points, bands at 3 k-points): 19 s on 16 vCPUs (AMD EPYC).", "r²SCAN single point (40 atoms, 30 k-points): 8 s on 4 vCPUs (AMD EPYC).", "r²SCAN single point (40 atoms, 108 k-points): 14 s on 16 vCPUs (Intel Xeon).", "r²SCAN single point with band energies, 2 runs (40 atoms, 30 k-points): 11 s (bands at 13 k-points) and 15 s (bands at 68 k-points) on 16 vCPUs (Intel Xeon).", "r²SCAN+SOC single point with band energies (40 atoms, 30 k-points, with a search for the band edges over many further k-points): 34 s on 16 vCPUs (AMD EPYC).", "Together these used 25 vCPU-minutes.", "Of these, the runs added for a study of the band edges with spin–orbit coupling (methods run: r²SCAN, r²SCAN+SOC) used 20 vCPU-minutes.", "A calculation may also rest on runs that weren't added for it."]}}